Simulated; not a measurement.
{"material": "amorphous SiO₂/largely crystalline HfO₂ with an oxide layer of 75% Sc and 25% La", "family": "dipole layers between amorphous silica and largely crystalline hafnia", "design": {"dopant": "La", "codopant": "Sc", "share": 75}, "added_cations_1e14_per_cm2": {"La": 1.81, "Sc": 5.44}, "method": "Learned potentials made this structure. NEP89 quenched the two films, and PET-MAD relaxed them, and then, with every mass set to 25 u, melted the middle of the stack at 5000 K, held it at 3200 K for 4.5 ps, cooled it to 1400 K in 9 ps and then to 100 K, and relaxed it. r²SCAN at 500 eV (PAW, Γ point, dipole correction) then relaxed it for up to 12 steps, towards 0.12 eV/Å. Atoms tagged 0 stayed where the potentials put them, and those tagged 2 moved as one body. The undoped stacks' and crystalline oxides' values were calculated beforehand in the DFT code, with the same PAW files. A threshold shift is the vacuum step of a blank, which is the same stack with a layer of HfO₂, less this stack's.", "check_against_measurements": "This method missed its check: for six elements, differences between mean shifts were 0.32 V off, where 0.25 was allowed and predicting no change gives 0.44. That supports a large change's direction, and not its size. The other quantities are unchecked. Measured with Sc alone, in other stacks: −0.05 V for a whole film of its oxide, with fixed charge taken out (Adachi et al., ECS Transactions 11(4), 157, 2007).", "limits": "There is no silicon channel, gate metal or fixed charge, and the layer was put at the interface by hand. The potentials have no explicit long-range electrostatics. PET-MAD's energies favour large dipoles more than r²SCAN's do, so it probably exaggerates differences between layers. The slab's free faces can set its gap. The melt's height is fixed by an assumed volume for each oxide, which the added thickness mostly repeats.", "note": "This is one small glass. Its step scatters from glass to glass by 0.6 to 1.2 V, depending on the layer, so only the mean of many is a prediction. A state's shares are as the DFT code divides it among the atoms, and another division would give other shares.", "zero_of_the_shifts": "The blank only adds HfO₂ to HfO₂, which should shift nothing, yet its vacuum step lies 0.26 ± 0.05 V from that of the stack with no layer, for an unknown cause. So the zero of these shifts is unsure by about that much, and those from the blank were mostly more negative than the measured ones.", "threshold_shift_of_all_cells_V": {"mean": -0.344, "standard_error": 0.061, "cells": 128, "mean_from_the_stack_with_no_layer": -0.079}, "r2SCAN": {"vacuum_step_hafnia_less_silica_eV": -1.334, "slab_gap_eV": 4.43, "highest_filled_state_shares": {"O": 0.96, "Si": 0.02, "Hf": 0.01, "Sc": 0.02, "La": 0.0}, "lowest_empty_state_shares": {"O": 0.39, "Si": 0.0, "Hf": 0.6, "Sc": 0.0, "La": 0.0}, "threshold_shift_V": -0.081, "largest_force_left_eV_per_angstrom": 1.047, "dopants": {"La": {"effective_coordination_number": 4.28, "oxygen_bond_angstrom": 2.387, "share_of_its_oxygens_on_Si": 0.62, "share_of_its_oxygens_on_Hf": 0.5}, "Sc": {"effective_coordination_number": 4.77, "oxygen_bond_angstrom": 2.054, "share_of_its_oxygens_on_Si": 0.27, "share_of_its_oxygens_on_Hf": 0.68}}, "Si_O_Si_bridges": 42, "oxygens_on_one_Si": 12, "O_O_bonds": 0}, "structure_from_the_learned_potentials": {"cell_angstrom": [10.5, 10.5, 29.0], "elements": "O O O O O Si Si O Si Si Si O Si Si O O O Si O Si Si O O Si Si Si O O O O O Si O O O O O O O O Si O O O Si O O O O O O O O Si O O O Si Si O Si Si Si O Si O Si O O O O O Hf O O O Hf O Hf O O O O O O O Hf O O O Hf Hf O O O O Hf O O O O O O Hf Hf O Hf O Hf O O Hf O O Hf Hf O O Hf O Hf O Hf O Hf O Hf O O Hf O Hf O O Hf O O O O O O O Hf Hf Sc La Sc Sc O O O O O O Sc O O Sc O O O Sc La O", "tags": "10101100000011110010110100110001001100111010000101011100101101001011011021122222121211221221222121211111111222211122211221121112221212122121121111111111111111111111", "positions_angstrom": [[9.098, 8.234, 10.538], [6.463, 9.793, 5.367], [6.27, 5.177, 12.763], [7.145, 3.904, 5.748], [4.712, 7.01, 11.562], [9.415, 0.872, 9.157], [5.062, 9.721, 6.205], [4.737, 3.018, 6.291], [2.286, 0.317, 6.285], [1.471, 7.931, 7.554], [6.609, 5.971, 8.64], [3.157, 4.156, 8.021], [2.015, 3.841, 13.262], [9.896, 4.782, 12.071], [1.067, 8.168, 9.11], [2.11, 0.037, 13.478], [5.326, 6.929, 8.266], [5.747, 4.28, 6.483], [0.655, 3.821, 12.333], [3.699, 2.698, 7.481], [0.114, 8.761, 10.26], [3.494, 0.793, 11.158], [3.79, 0.089, 5.649], [3.274, 0.965, 12.788], [8.681, 3.822, 6.316], [6.807, 9.943, 8.634], [10.34, 10.336, 9.999], [1.708, 3.888, 14.841], [4.597, 8.189, 6.095], [6.177, 4.528, 8.034], [0.676, 4.201, 8.66], [4.046, 2.13, 10.302], [8.748, 3.639, 7.936], [8.982, 10.395, 5.428], [2.718, 3.107, 10.264], [6.763, 5.897, 10.23], [1.889, 9.407, 6.996], [8.011, 6.479, 7.919], [9.664, 2.282, 9.9], [7.774, 0.673, 9.18], [2.193, 4.344, 9.319], [4.516, 2.015, 8.7], [8.654, 4.268, 12.947], [9.978, 0.842, 7.644], [9.97, 1.032, 6.028], [5.452, 10.163, 7.744], [8.366, 7.775, 5.605], [2.85, 2.488, 13.021], [2.732, 6.909, 7.301], [1.012, 8.32, 11.58], [0.962, 0.732, 5.42], [1.864, 7.507, 13.839], [5.365, 2.546, 11.121], [0.49, 7.657, 13.007], [9.45, 2.54, 5.669], [2.49, 1.681, 7.158], [7.164, 7.592, 12.168], [7.912, 9.303, 5.946], [7.699, 8.824, 11.189], [6.62, 9.037, 9.962], [9.066, 6.73, 6.66], [6.149, 6.355, 11.667], [4.341, 6.862, 6.956], [4.889, 5.607, 6.051], [7.39, 4.766, 13.92], [9.337, 5.275, 5.978], [9.741, 3.765, 9.236], [7.785, 10.067, 12.184], [0.046, 7.358, 6.99], [2.293, 5.728, 10.089], [9.443, 4.757, 10.498], [7.828, 9.237, 7.58], [9.573, 9.434, 22.093], [1.08, 6.4, 16.567], [6.454, 4.416, 18.271], [0.186, 0.684, 21.814], [6.904, 7.684, 23.184], [5.753, 2.434, 23.623], [4.314, 2.432, 22.104], [2.945, 9.426, 23.566], [6.47, 7.333, 18.371], [0.501, 5.934, 23.629], [4.047, 5.913, 19.926], [5.754, 5.937, 23.623], [1.442, 0.875, 17.916], [9.343, 2.441, 19.974], [6.905, 4.185, 23.189], [2.944, 5.929, 23.577], [5.613, 9.302, 16.165], [0.186, 4.182, 21.817], [9.57, 2.434, 22.096], [2.822, 0.599, 19.45], [2.908, 0.682, 21.618], [5.434, 4.182, 21.808], [2.945, 2.425, 23.582], [1.344, 9.21, 16.263], [9.572, 5.934, 22.092], [4.068, 2.383, 19.909], [0.501, 2.432, 23.633], [9.384, 4.052, 17.971], [4.051, 9.375, 19.973], [1.566, 2.452, 19.932], [3.938, 5.81, 16.099], [8.455, 1.041, 16.011], [0.065, 5.775, 18.065], [3.968, 4.129, 18.087], [0.145, 9.592, 17.912], [5.435, 7.68, 21.798], [4.316, 5.93, 22.103], [2.911, 7.67, 21.618], [8.192, 2.438, 23.561], [8.129, 7.85, 19.436], [7.671, 6.115, 14.78], [6.909, 1.351, 17.385], [1.653, 7.68, 23.203], [1.652, 4.179, 23.209], [8.161, 4.184, 21.604], [1.552, 9.278, 19.297], [5.332, 2.55, 18.208], [8.161, 0.688, 21.604], [6.902, 0.685, 23.187], [8.928, 5.922, 19.842], [0.285, 2.449, 18.444], [8.192, 9.435, 23.554], [2.667, 4.225, 19.573], [10.204, 1.35, 15.092], [7.958, 0.763, 19.459], [2.909, 4.172, 21.625], [0.502, 9.432, 23.63], [4.318, 9.43, 22.095], [1.416, 5.957, 19.519], [1.654, 0.68, 23.205], [4.686, 0.732, 13.598], [0.189, 7.685, 21.809], [7.99, 4.063, 19.47], [5.754, 9.434, 23.617], [8.193, 5.938, 23.556], [9.66, 7.698, 18.08], [8.163, 7.682, 21.602], [9.326, 9.542, 19.884], [6.79, 2.361, 19.765], [5.432, 0.684, 21.802], [0.605, 10.153, 14.684], [5.234, 9.134, 18.123], [2.57, 7.285, 15.833], [7.581, 8.429, 14.584], [2.852, 6.616, 11.722], [4.989, 5.922, 17.934], [9.08, 9.649, 16.106], [10.27, 6.283, 12.589], [1.45, 3.983, 17.807], [9.416, 0.87, 17.96], [4.366, 0.54, 18.063], [3.749, 7.751, 17.818], [3.092, 3.985, 16.179], [7.124, 0.502, 14.686], [6.855, 9.608, 19.311], [2.736, 7.647, 19.609], [2.916, 5.098, 12.847], [9.99, 8.709, 13.736], [4.519, 2.476, 16.256], [5.28, 0.742, 15.547], [6.844, 1.814, 12.577], [7.008, 3.314, 14.531]]}, "structure_after_r2SCAN": {"cell_angstrom": [10.5, 10.5, 29.0], "elements": "O O O O O Si Si O Si Si Si O Si Si O O O Si O Si Si O O Si Si Si O O O O O Si O O O O O O O O Si O O O Si O O O O O O O O Si O O O Si Si O Si Si Si O Si O Si O O O O O Hf O O O Hf O Hf O O O O O O O Hf O O O Hf Hf O O O O Hf O O O O O O Hf Hf O Hf O Hf O O Hf O O Hf Hf O O Hf O Hf O Hf O Hf O Hf O O Hf O Hf O O Hf O O O O O O O Hf Hf Sc La Sc Sc O O O O O O Sc O O Sc O O O Sc La O", "tags": "10101100000011110010110100110001001100111010000101011100101101001011011021122222121211221221222121211111111222211122211221121112221212122121121111111111111111111111", "positions_angstrom": [[9.035, 8.216, 10.375], [6.463, 9.793, 5.367], [6.345, 5.187, 12.863], [7.145, 3.904, 5.748], [4.661, 6.844, 11.679], [9.384, 0.905, 9.133], [5.062, 9.721, 6.205], [4.737, 3.018, 6.291], [2.286, 0.317, 6.285], [1.471, 7.931, 7.554], [6.609, 5.971, 8.64], [3.157, 4.156, 8.021], [1.815, 3.61, 13.245], [9.885, 4.894, 11.945], [1.036, 8.178, 9.076], [1.608, -0.049, 12.998], [5.326, 6.929, 8.266], [5.747, 4.28, 6.483], [0.674, 3.956, 12.138], [3.699, 2.698, 7.481], [0.053, 8.795, 10.171], [3.372, 0.663, 10.932], [3.79, 0.089, 5.649], [2.946, 0.75, 12.53], [8.681, 3.822, 6.316], [6.807, 9.943, 8.634], [10.273, 10.373, 9.977], [1.457, 3.593, 14.803], [4.597, 8.189, 6.095], [6.177, 4.528, 8.034], [0.676, 4.201, 8.66], [3.992, 2.044, 10.264], [8.748, 3.639, 7.936], [8.982, 10.395, 5.428], [2.7, 3.055, 10.224], [6.704, 5.847, 10.245], [1.889, 9.407, 6.996], [8.011, 6.479, 7.919], [9.592, 2.311, 9.917], [7.735, 0.705, 9.187], [2.195, 4.316, 9.324], [4.516, 2.015, 8.7], [8.701, 4.398, 12.896], [9.978, 0.842, 7.644], [9.97, 1.032, 6.028], [5.452, 10.163, 7.744], [8.366, 7.775, 5.605], [2.56, 2.295, 12.763], [2.732, 6.909, 7.301], [0.925, 8.462, 11.47], [0.962, 0.732, 5.42], [1.872, 7.481, 13.562], [5.314, 2.383, 11.141], [0.462, 7.757, 12.84], [9.45, 2.54, 5.669], [2.49, 1.681, 7.158], [7.12, 7.607, 12.104], [7.912, 9.303, 5.946], [7.689, 8.784, 11.111], [6.567, 9.035, 9.939], [9.066, 6.73, 6.66], [6.149, 6.317, 11.706], [4.341, 6.862, 6.956], [4.889, 5.607, 6.051], [7.581, 5.006, 13.969], [9.337, 5.275, 5.978], [9.734, 3.783, 9.211], [7.822, 10.076, 12.049], [0.046, 7.358, 6.99], [2.304, 5.634, 10.2], [9.351, 4.807, 10.408], [7.828, 9.237, 7.58], [9.255, 9.947, 21.553], [0.883, 6.913, 16.149], [6.124, 4.9, 17.752], [-0.132, 1.197, 21.273], [6.586, 8.196, 22.644], [5.435, 2.947, 23.083], [3.996, 2.945, 21.563], [2.627, 9.938, 23.026], [6.196, 7.795, 17.934], [0.183, 6.447, 23.089], [3.744, 6.378, 19.378], [5.436, 6.45, 23.083], [1.092, 1.388, 17.399], [9.036, 2.946, 19.445], [6.587, 4.697, 22.649], [2.626, 6.442, 23.037], [5.531, 9.635, 15.837], [-0.132, 4.695, 21.276], [9.252, 2.947, 21.556], [2.489, 1.104, 18.886], [2.59, 1.195, 21.078], [5.115, 4.695, 21.267], [2.627, 2.937, 23.042], [1.071, 9.712, 15.824], [9.254, 6.447, 21.552], [3.786, 2.894, 19.339], [0.183, 2.944, 23.093], [9.029, 4.558, 17.434], [3.748, 9.912, 19.466], [1.298, 2.918, 19.413], [3.842, 6.404, 15.578], [8.067, 1.85, 15.47], [-0.227, 6.275, 17.583], [3.615, 4.582, 17.425], [-0.194, 10.137, 17.392], [5.117, 8.193, 21.258], [3.998, 6.443, 21.562], [2.593, 8.183, 21.077], [7.874, 2.951, 23.021], [7.855, 8.353, 18.93], [7.826, 6.407, 14.701], [6.574, 1.669, 16.996], [1.335, 8.192, 22.662], [1.334, 4.692, 22.669], [7.843, 4.697, 21.064], [1.261, 9.805, 18.782], [5.056, 3.051, 17.675], [7.843, 1.201, 21.064], [6.584, 1.198, 22.646], [8.652, 6.422, 19.332], [-0.014, 2.979, 17.944], [7.874, 9.948, 23.014], [2.375, 4.73, 19.01], [9.525, 1.653, 14.076], [7.651, 1.28, 18.872], [2.591, 4.685, 21.085], [0.184, 9.945, 23.09], [4.0, 9.943, 21.555], [1.095, 6.516, 19.07], [1.336, 1.193, 22.664], [4.187, 0.383, 13.493], [-0.129, 8.198, 21.268], [7.686, 4.577, 18.933], [5.435, 9.947, 23.076], [7.875, 6.451, 23.016], [9.346, 8.202, 17.557], [7.845, 8.195, 21.061], [9.044, 10.098, 19.307], [6.496, 2.88, 19.234], [5.113, 1.197, 21.261], [0.09, 10.461, 14.247], [4.975, 9.619, 17.75], [2.403, 7.868, 15.554], [7.41, 8.726, 14.509], [2.875, 6.288, 11.949], [4.7, 6.404, 17.439], [8.892, 10.138, 15.658], [10.294, 6.368, 12.389], [1.039, 4.589, 17.472], [9.092, 1.483, 17.343], [3.998, 0.986, 17.428], [3.474, 8.253, 17.368], [3.178, 4.462, 15.352], [6.771, 1.016, 14.248], [6.572, 10.083, 18.916], [2.365, 8.152, 19.09], [2.99, 4.779, 13.257], [9.872, 8.681, 13.59], [4.539, 2.987, 15.629], [4.938, 1.018, 15.196], [7.184, 1.862, 12.135], [7.444, 3.662, 14.879]]}, "run_times": ["melt and quench of 2 cells with the learned potential PET-MAD, 64 runs (164 atoms): 1,986 to 5,424 s each on 4 vCPUs (AMD EPYC, Intel Xeon).", "r²SCAN relaxation, 128 runs (164 atoms): 110 to 802 s each on 16 vCPUs (AMD EPYC, Intel Xeon).", "HSE06 single point, 4 runs (164 atoms): 373 to 626 s each on 16 vCPUs (AMD EPYC, Intel Xeon)."]}